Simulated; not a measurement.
{"formula": "SrY4Se5", "space_group": "R-3m", "property": "band gap", "method": {"name": "HSE06, without phonons or spin–orbit coupling", "program": "dft", "known_error": "In our tests HSE06 closed several narrow gaps, of up to 0.3 eV, and an optical one of 0.75 eV. A zero can also be false where the real crystal has a lower symmetry."}, "notes": ["The calculation keeps the crystal's symmetry, so it could miss a gap that needs orbitals or charges to order, or atoms to pair."], "structure": {"cell": {"a": 4.125, "c": 50.352}, "sites": [["Sr", "3a", 0, 0, 0], ["Y", "6c", 0, 0, 0.1999], ["Y", "6c", 0, 0, 0.4045], ["Se", "3b", 0, 0, 0.5], ["Se", "6c", 0, 0, 0.1023], ["Se", "6c", 0, 0, 0.2957]], "relaxed_in": "r²SCAN+rVV10", "starting_structure": "a calculated one, made by putting other elements into a structure from the Materials Project or the Crystallography Open Database and relaxing it with the learned potential PET-OMat"}, "values": {"band_gap_eV": 0.0}, "ground_state": {"method": "r²SCAN+rVV10", "program": "dft", "energy_above_hull_meV_per_atom": 7, "band_gap_eV": 0.0, "magnetic_order": "none"}, "run_times": {"this_property": ["HSE06 single point with band energies (10 atoms, 100 k-points, bands at 12 k-points): 3.0 min on 16 vCPUs (AMD EPYC 9R45)."]}}